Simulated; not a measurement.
{"formula": "C6H4AgN3O3", "space_group": "P2_1/c", "property": "relaxed structure and formation energy", "method": {"name": "r²SCAN+rVV10", "program": "dft", "known_error": "On molecular and organic crystals with hydrogen in our tests, none with a Hubbard U, it put 14 formation energies 0.1 eV per atom below their measured enthalpies, and made volumes 5% too small, on average. Its competing phases and elements may have used any of our builds. Put on one zero, their energies agreed within 0.13 meV per atom in nine of ten, but about one magnetic run in fifty ended in another state."}, "notes": ["The hull is built from a list of measured and predicted phases of these elements, in the same method. Most of those were relaxed by a learned potential and then loosely by DFT, which in a few left the potential's cell as it was.", "In our tests the cohesive energies of 22 transition metals missed by 0.4 eV per atom on average, and a compound carries its elements' errors in proportion.", "The formation energy leaves out zero-point energy, which matters with so much hydrogen.", "An organic compound can lie far above the hull and still keep, since its bonds change only over high barriers.", "The groups are judged by their atoms' distances, and leave out bonds to metals.", "A label such as C1 counts that element's sites, in the structure's order.", "The formation energy is relative to fcc Ag, graphite, O₂ molecules, N₂ molecules and H₂ molecules.", "Another structure of this formula may hold other molecules, as an isomer does, and then isn't a form of the same compound.", "r²SCAN+rVV10 puts Cu's and Ag's filled d levels too high, so such a compound's gap is typically 0.6 to 1.1 eV too narrow, and can close."], "structure": {"cell": {"a": 7.104, "b": 7.145, "c": 15.535, "beta": 108.16}, "sites": [["Ag", "4e", 0.2417, 0.1797, 0.1173], ["C", "4e", 0.0529, 0.1894, 0.9039], ["C", "4e", 0.1396, 0.0057, 0.3566], ["C", "4e", 0.1457, 0.1321, 0.4253], ["C", "4e", 0.2198, 0.6705, 0.8813], ["C", "4e", 0.3075, 0.5749, 0.0366], ["C", "4e", 0.3042, 0.7117, 0.9725], ["O", "4e", 0.2495, 0.1642, 0.7582], ["O", "4e", 0.4688, 0.0165, 0.8655], ["O", "4e", 0.4702, 0.5841, 0.7599], ["N", "4e", 0.0311, 0.5492, 0.6138], ["N", "4e", 0.229, 0.095, 0.5143], ["N", "4e", 0.417, 0.0885, 0.7875], ["H", "4e", 0.0737, 0.0445, 0.2864], ["H", "4e", 0.2185, 0.7741, 0.8304], ["H", "4e", 0.3686, 0.6526, 0.4945], ["H", "4e", 0.376, 0.5997, 0.1085]], "relaxed_in": "r²SCAN+rVV10", "before_relaxation": {"source": "a measured one from the Crystallography Open Database", "space_group": "P2_1/c", "cell": {"a": 7.338, "b": 7.262, "c": 15.688, "beta": 109.5}, "sites": [["Ag", "4e", 0.2418, 0.1857, 0.125], ["C", "4e", 0.0512, 0.1852, 0.9053], ["C", "4e", 0.1412, 0.0149, 0.3583], ["C", "4e", 0.1441, 0.1367, 0.4267], ["C", "4e", 0.2241, 0.6565, 0.8829], ["C", "4e", 0.3049, 0.5673, 0.0374], ["C", "4e", 0.3059, 0.6984, 0.9736], ["O", "4e", 0.2549, 0.1519, 0.7618], ["O", "4e", 0.4721, 0.0056, 0.8687], ["O", "4e", 0.4739, 0.5827, 0.7533], ["N", "4e", 0.0293, 0.5489, 0.6114], ["N", "4e", 0.2248, 0.0997, 0.5159], ["N", "4e", 0.4184, 0.0811, 0.7924], ["H", "4e", 0.0842, 0.0482, 0.2965], ["H", "4e", 0.2246, 0.7442, 0.838], ["H", "4e", 0.3622, 0.6841, 0.4919], ["H", "4e", 0.3638, 0.597, 0.0995]]}}, "values": {"formation_energy_eV_per_atom": -0.023, "energy_above_hull_meV_per_atom": 514, "cohesive_energy_eV_per_atom": 4.83, "band_gap_eV": 2.4, "gap_is_direct": false, "least_direct_gap_eV": 2.42, "density_g_per_cm3": 2.43, "volume_Å3_per_atom": 11.02, "magnetic_order": "none", "covalent_groups_of_non_metals_per_formula_unit": {"C6H4N2": 1, "NO3": 1}, "dimensions_of_bonding": 2, "is_polar": false, "nearest_neighbours_Å": {"C–H": 1.08, "C–N": 1.15, "O–N": 1.25, "Ag–N": 2.21}, "neighbours": {"Ag": "2 N at 2.21 and 2.25 Å and 3 O (1 at 2.43, 1 at 2.44 and 1 at 2.87 Å) [1 more O at 2.98 Å]", "C1": "1 N at 1.15 Å and 1 C at 1.43 Å (N–C–C 177°)", "C2, C4 and C6": "1 H at 1.08 Å and 2 C at 1.39 Å (C–C–C 118 to 119°)", "C3": "1 N at 1.35 Å and 2 C at 1.39 and 1.43 Å", "C5": "1 H at 1.09 Å, 1 N at 1.34 Å and 1 C at 1.39 Å (N–C–C 123°)", "O1 and O2": "1 N at 1.26 Å and 1 Ag at 2.43 to 2.44 Å (N–O–Ag 106 to 109°)", "O3": "1 N at 1.25 Å and 1 Ag at 2.87 Å (N–O–Ag 85°)", "N1": "1 C at 1.15 Å and 1 Ag at 2.21 Å (C–N–Ag 161°)", "N2": "2 C at 1.34 and 1.35 Å (117° apart) and 1 Ag at 2.25 Å", "N3": "3 O (1 at 1.25 and 2 at 1.26 Å)", "H1, H2, H3 and H4": "1 C at 1.08 to 1.09 Å"}, "shortest_distances_of_other_pairs_Å": {"Ag–C": 3.15}, "lowest_mixture_of_other_formulas": [{"formula": "C3H3O3N3", "space_group": "C2/c", "share_of_atoms": 0.353, "formation_energy_eV_per_atom": -0.711, "structure_is_from": "the Materials Project"}, {"formula": "NH4HCO3", "space_group": "Pccn", "share_of_atoms": 0.294, "formation_energy_eV_per_atom": -0.965, "structure_is_from": "the Materials Project"}, {"formula": "C", "share_of_atoms": 0.235}, {"formula": "N2", "space_group": "P4_2/mnm", "share_of_atoms": 0.059, "formation_energy_eV_per_atom": -0.047, "structure_is_from": "the Materials Project"}, {"formula": "Ag", "share_of_atoms": 0.059}], "energy_above_that_mixture_meV_per_atom": 514}, "measured": ["Measured at 160 K: a = 7.338 Å, b = 7.262 Å, c = 15.688 Å and β = 109.50° (Inorganic Chemistry, 2004; COD 4310269). The relaxed volume is 4.9% smaller. In the measured cell, the relaxed fractional coordinates put every atom but H within 0.13 Å of its measured place, and every H within 0.25 Å. A measured place of H is often rough, above all where it was found with X-rays, which hardly see H and put it too near the atom that it is bonded to."], "notes_on_the_results": {"notes": ["DFT reaches this structure both by itself and after a learned potential has taken the relaxation's first steps. No distortion of lower symmetry was looked for, except any that an order of spins or orbitals brings, so the crystal may be unstable against one.", "Through its 3 O, Ag shares an edge with 1 N, and a corner with 1 N. Through its 3 O, N3 shares an edge with 1 Ag, and a corner with 1 Ag. That count leaves out C.", "The strongest bonds, judged by their lengths, form layers, and the shortest contact between those is O–H at 2.42 Å. Between atoms other than H it is C–O at 3.01 Å.", "Another structure of this formula, a measured one (COD 2017939) in space group P-1, lies 290 meV per atom below the crystal. That structure has a formation energy of −0.313 eV per atom and 9.6 Å³ per atom, and is listed with 34 atoms in its primitive cell. On its own mesh of k-points, that structure's gap is 2.1 eV in r²SCAN+rVV10.", "No moments survive from a start with parallel spins.", "The band gap is indirect, from Γ to a point near k = (0.22, 0.31, 0.03). The least direct gap lies at Γ. Here k is in the reciprocal axes of the conventional cell."]}, "run_times": {"relaxation_and_ground_state": ["The learned potential PET-MAD, first guess at the structure, which DFT may not use (68 atoms): 98 s on 4 vCPUs (AMD EPYC).", "r²SCAN+rVV10 single point, 2 runs (68 atoms, 12 k-points, spin-polarised): 14 to 34 s each on 16 vCPUs.", "r²SCAN+rVV10 relaxation, 5 runs (68 atoms): from 15 s (18 k-points, 2 steps) to 45 s (12 k-points, 16 steps) on 16 vCPUs (AMD EPYC), summing to 2.1 min.", "r²SCAN+rVV10 single point with band energies, 2 runs (68 atoms, 18 k-points): 17 s (bands at 21 k-points) and 34 s (bands at 60 k-points) on 16 vCPUs (AMD EPYC).", "Together these used 67 vCPU-minutes."]}}